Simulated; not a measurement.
{"formula": "Tl3Y2CrSe6", "space_group": "C2/m", "property": "magnetic ground state among collinear orders", "method": {"name": "r²SCAN+rVV10", "program": "dft", "known_error": "On insulators without a U in our tests, it told rightly whether a magnet has a net moment or is an antiferromagnet in 124 of 135, missed measured ordered moments by 0.4 μB on average, and gave an order to 9 of 22 that really have none. Its competing phases and elements may have used any of our builds. Put on one zero, their energies agreed within 0.13 meV per atom in nine of ten, but about one magnetic run in fifty ended in another state."}, "notes": ["The moments are spins alone, and a site's is that within a sphere whose radius is about 0.4 of its atom's shortest bond.", "A label such as Se1 counts that element's sites, in the structure's order.", "The values with spin–orbit coupling rest on a further run, with no atom moved and the spins started along c. All the others leave it out.", "Without a U, the gap in r²SCAN+rVV10 of a compound with moments on an open d shell can be several times too narrow.", "The nearest spins form triangles, whose three spins can't all be opposed. So a non-collinear order, which this search leaves out, may be lower."], "caution": "Some of these results are doubtful; see the notes after them.", "values": {"magnetic_order": "antiferromagnetic", "kind_of_order_is_decided_in_this_method": true, "net_moment_μB_per_formula_unit": 0.0, "site_moments_μB": {"Cr": [2.98, -2.98], "Se1": [0.04, -0.04]}, "with_spin_orbit": {"sizes_of_spin_moments_μB": {"Cr": 2.98}}, "without_it_on_the_same_k_points": {"sizes_of_spin_moments_μB": {"Cr": 2.98}}, "list_of_orders": [{"order": "the ground state's order (spins opposed in 2/3 of the Cr–Cr pairs at 6.96 Å and all at 7.99 Å)", "energy_meV_per_magnetic_atom": -3.1}, {"order": "spins opposed in 2/3 of the Cr–Cr pairs at 6.96 Å and none at 7.99 Å", "energy_meV_per_magnetic_atom": -0.4}, {"order": "parallel spins", "energy_meV_per_magnetic_atom": 0}, {"order": "spins opposed in none of the Cr–Cr pairs at 6.96 Å and all at 7.99 Å", "energy_meV_per_magnetic_atom": 2.5}]}, "structure": {"cell": {"a": 6.961, "b": 12.039, "c": 7.993, "beta": 106.74}, "sites": [["Tl", "2a", 0, 0, 0], ["Tl", "4g", 0, 0.3236, 0], ["Y", "4h", 0, 0.1659, 0.5], ["Cr", "2d", 0, 0.5, 0.5], ["Se", "4i", 0.2602, 0, 0.705], ["Se", "8j", 0.2183, 0.3465, 0.6954]], "relaxed_in": "r²SCAN+rVV10", "starting_structure": "a calculated one from the Alexandria database"}, "ground_state": {"method": "r²SCAN+rVV10", "program": "dft", "energy_above_hull_meV_per_atom": 42}, "notes_on_the_results": {"notes": ["By their coarse meshes of k-points, the list's energies can be several meV off.", "Spins are opposed in 2/3 of the Cr–Cr pairs at 6.96 Å and in all at 7.99 Å. With its spins parallel, the net moment is 3.00 μB per formula unit, which counts the spin outside the spheres too.", "This is the lowest state found from seven collinear starts. The list's distances and energies, per Cr, are from rougher runs with fewer k-points, on the structure relaxed from parallel spins. With the full k-points, and relaxed only where that promised a gain, this state lies 2.6 meV per Cr below parallel spins. Relaxing this order promised next to no gain, so its structure is the one to which the parallel start relaxed. The list leaves out further states, from +2.7 up.", "The ground state's band edges weren't searched for again with spin–orbit coupling, so its gap with that may be too wide."]}}